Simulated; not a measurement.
{"formula": "Ag2V3PoS6", "space_group": "P-62m", "property": "refractive index and optical absorption", "method": {"name": "r²SCAN by independent particles, moved to HSE06's gap, without excitons, local fields, phonons or spin–orbit coupling", "program": "dft", "known_error": "We have no test on magnets, and in our tests on 54 other crystals with direct gaps over 1.2 eV, it missed the refractive index measured below the gap by 3% on average."}, "notes": ["HSE06 can open a false gap in a magnetic chalcogenide, pnictide or intermetallic compound of V, Cr, Fe, Co or Ni that is really a metal, or make a real gap far too wide: in one of our tests three times the measured one.", "The onsets share the error of HSE06's gap. In our tests on 44 magnetic insulators of 3d metals, HSE06 missed the measured gap, mostly an edge of absorption, by 0.7 eV on average, and was usually too wide.", "The remaining notes are on the crystal's structure and ground state.", "Nearly all the compounds of Po from which the hull is built are copies of like elements' compounds, so a missing competing phase is likelier than usual.", "Without spin–orbit coupling, the gap in r²SCAN of a compound of Pb, Bi or Po can be far wider than the real one, as it is in PbTe and Bi₂Te₃.", "r²SCAN can choose the wrong magnetic order, or give one to a crystal that really has none."], "caution": "Some of these results are doubtful; see the notes after them.", "structure": {"cell": {"a": 5.603, "c": 8.131}, "sites": [["Ag", "2c", "1/3", "2/3", 0], ["V", "3g", 0.3442, 0, 0.5], ["Po", "1a", 0, 0, 0], ["S", "2e", 0, 0, 0.332], ["S", "4h", "1/3", "2/3", 0.3186]], "relaxed_in": "r²SCAN", "starting_structure": "a calculated one, made by putting other elements into a structure from the Materials Project or the Crystallography Open Database, with its cell estimated from like compounds, by learned potentials and a fit to DFT's volumes"}, "values": {"refractive_index_at_long_wavelengths": 4.13, "electronic_permittivity": 17.0, "refractive_index_at_589_nm": 4.16, "refractive_index_at_589_nm_by_polarisation": {"across c": 3.74, "along c": 4.91}, "birefringence_at_long_wavelengths": 0.116, "birefringence_at_589_nm": 1.531, "abbe_number": null, "onset_of_direct_absorption_at_1_per_μm_eV": 0.77, "onset_above_band_gap_eV": 0.06, "onset_of_direct_absorption_at_10_per_μm_eV": 1.01, "direct_absorption_at_589_nm_per_μm": 35, "efficiency_of_an_ideal_solar_cell_0.5_μm_thick_by_direct_absorption_percent": 22.0}, "ground_state": {"method": "r²SCAN", "program": "dft", "energy_above_hull_meV_per_atom": 0, "magnetic_order": "antiferromagnetic"}, "notes_on_the_results": {"notes": ["Every transition is moved up by 0.56 eV, which makes the least direct gap 0.77 eV, as in HSE06. The band gap in HSE06 is 0.71 eV, and without phonons nothing is absorbed between the two.", "The transition across r²SCAN's least direct gap is weak: its Kane energy 2|p|²/m is 0.12 eV, as a mean over polarisations (0.18 across c and 0.00 along c). The first transition at that point whose mean Kane energy is 1 eV or more lies 2.80 eV higher.", "Some polarisation reaches 1 per μm at 0.77 eV, and at 0.95 eV all of them do, a spread of 0.18 eV. By axis, it is first reached at 0.77 eV across c and 0.95 eV along c.", "Up to 8 eV, the mean ε₂, smoothed by 0.1 eV, has peaks of 8.8 at 1.1 eV, 14 at 2.2 eV, 13 at 3.2 eV and 14 at 4.4 eV.", "Light of 589 nm lies above the direct gap, so the index there is the real part of a complex one, which we haven't tested and which can change fast with the wavelength. The mean index doesn't rise from 656 nm to 486, where it is 4.52 and 3.39, so it has no Abbe number.", "Sunlight (AM1.5G) offers 60.2 mA/cm² above the band gap of 0.71 eV, of which a film 500 nm thick on a mirror, with no reflection at its front, absorbs 55.5 by direct transitions. With only the radiative loss of a perfect absorber with that gap, a film's efficiency would be 22.0%. That is as uncertain as the absorption near the edge.", "The shift exceeds the gap that it corrects, so the strength of the absorption near the edge is uncertain. Where that absorption is strong, the index is uncertain too, even at long wavelengths. In a magnet one shift for all transitions is crude, and those within an ion's own shell, which colour many such crystals, are missing. Its magnetic order, with its orbitals, has less symmetry than the given structure, and so adds to any difference between polarisations. Domains, or warmth, would average that part out. If p, d or f levels of Po form a band edge, spin–orbit coupling mixes them, which can brighten a weak or forbidden transition, though not one that parity forbids, and can shrink the spread between polarisations.", "The order of its spins splits polarisations that the given structure makes alike, so the spread of the onsets is unsure, and the birefringence may owe something to that order.", "The remaining notes are on the crystal's structure and ground state.", "In its magnetic order, a distortion shifts atoms by up to 0.02 Å, which is averaged out in the structure that is given.", "The ground state's band edges weren't searched for again with spin–orbit coupling, so its gap with that may be too wide."]}, "run_times": {"this_property": ["HSE06 single point with band energies, 2 runs (24 atoms, 24 k-points, spin-polarised): 8.6 min (bands at 9 k-points) and 11 min (bands at 5 k-points) on 16 vCPUs (Intel Xeon).", "HSE06 single point with band energies (24 atoms, 24 k-points, bands at 9 k-points, spin-polarised): 5.6 min on 32 vCPUs (Intel Xeon).", "PBEsol+U single point, 6 runs (24 atoms, 8 k-points, spin-polarised): 49 s to 1.8 min each on 4 vCPUs (Intel Xeon), summing to 8.3 min.", "PBEsol+U search for the lowest filling of the orbitals (24 atoms, 8 k-points, spin-polarised, light settings): 4.5 min on 4 vCPUs (Intel Xeon).", "r²SCAN single point with independent-particle optics, 2 runs (24 atoms, 90 k-points, spin-polarised): 4.5 min (1 k-point for the optics, 59 empty bands) and 48 min (117 empty bands, k·p interpolation between the k-points) on 16 vCPUs.", "Together these used 23 vCPU-hours."]}}